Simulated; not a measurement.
{"formula": "SrTi2O5", "space_group": "C2", "property": "spontaneous polarisation and its reversal", "method": {"name": "r²SCAN, by the Berry phase along a path from a relaxed non-polar structure, at 0 K", "program": "The DFT code, with our own scripts for that structure, the path, the branch and the barrier", "known_error": "In our tests on 22 ferroelectric phases, the polarisation at 0 K was typically 28% from the one measured at finite temperature and usually too high, by half or more in all five with barriers under 5 meV per atom. At worst it was 6.6 times the measured one in SrBi₂Ta₂O₉ and 3.5 times in Sn₂P₂S₆, or 1.9 and 2.3 times other published values, which we took up only after seeing those misses. No measurement tests the barrier or the field."}, "notes": ["The polarisation is the change from the reference, a non-polar structure halfway to the reversed crystal, on the one branch that the Berry phase follows over 5 points of a path from there to the crystal, which are interpolated and not relaxed. It is the charge that this route carries, and one that moves other atoms, or turns whole molecules, can give another size or the opposite sign.", "The reference was relaxed with its symmetry held, and is given with its own axes, origin and order of sites.", "The shifts of the crystal's sites run from the reference to the crystal, and are measured from the mean of the O atoms.", "The reference is the top of the path. Another route could be easier.", "The ideal field comes from the path's steepest slope of the energy against the polarisation, with the whole crystal turning over at once. Real crystals switch at far lower fields, by moving the walls between domains, if they don't break down first.", "Of three far references that were found, DFT was given only the one that a learned potential, PET-OMat, chose after relaxing each itself. No value here is the potential's.", "The remaining notes are on the crystal's structure and ground state.", "The gap in r²SCAN is typically 20 to 30% too narrow, by our tests."], "caution": "Some of these results are doubtful; see the notes after them.", "values": {"spontaneous_polarisation_μC_per_cm2": 11.6, "switching_barrier_upper_bound_meV_per_atom": 1.0, "polar_well_depth_upper_bound_meV_per_atom": 1.0, "ideal_switching_field_upper_bound_MV_per_cm": 1.8, "its_components_along_the_axes_μC_per_cm2": {"b": 11.6}, "quanta_between_branches_μC_per_cm2": {"b": 21.1}, "shifts_along_the_polarisation_Å": {"Sr1": 0.02, "Sr2": 0.03, "Ti1": 0.11, "Ti2": 0.01, "Ti3": -0.01, "O1": -0.02, "O2": -0.02, "O3": -0.01, "O4": 0.01, "O5": 0.01, "O6": 0.0, "O7": 0.02, "O8": 0.0}, "reference_band_gap_eV": 2.26, "reference_energy_above_the_crystal_meV_per_atom": 1.0, "reference_structure": {"space_group": "C2/m", "cell": {"a": 16.696, "b": 3.844, "c": 9.331, "beta": 102.11}, "sites": [["Sr", "2a", 0, 0, 0], ["Sr", "4i", 0.1402, 0, 0.5021], ["Ti", "4i", 0.2938, 0, 0.128], ["Ti", "4i", 0.3376, 0, 0.8031], ["Ti", "4i", 0.462, 0, 0.2914], ["O", "2d", 0, 0.5, 0.5], ["O", "4i", 0.035, 0, 0.7082], ["O", "4i", 0.1728, 0, 0.1636], ["O", "4i", 0.2357, 0, 0.8968], ["O", "4i", 0.2982, 0, 0.6145], ["O", "4i", 0.3462, 0, 0.3188], ["O", "4i", 0.3911, 0, 0.0716], ["O", "4i", 0.4486, 0, 0.809]]}}, "structure": {"cell": {"a": 16.694, "b": 3.867, "c": 9.293, "beta": 102.14}, "sites": [["Sr", "2a", 0, 0, 0], ["Sr", "4c", 0.1409, 0.0014, 0.5013], ["Ti", "4c", 0.0384, 0.5237, 0.7088], ["Ti", "4c", 0.162, 0.4955, 0.1957], ["Ti", "4c", 0.2068, 0.4926, 0.8715], ["O", "2b", 0, 0.4898, 0.5], ["O", "4c", 0.0356, 0.9899, 0.7093], ["O", "4c", 0.0512, 0.4913, 0.1911], ["O", "4c", 0.1095, 0.4956, 0.9291], ["O", "4c", 0.154, 0.4966, 0.6804], ["O", "4c", 0.1725, 0.9949, 0.1638], ["O", "4c", 0.202, 0.498, 0.3851], ["O", "4c", 0.2356, 0.9942, 0.8964]], "relaxed_in": "r²SCAN", "starting_structure": "a guess, made by putting other elements into another crystal's structure, and relaxing or resizing it with learned potentials"}, "ground_state": {"method": "r²SCAN", "program": "dft", "energy_above_hull_meV_per_atom": 11, "magnetic_order": "none"}, "notes_on_the_results": {"notes": ["The path has a gap at every point that was calculated.", "The search went on to far references, which take a large shear, or a shift of over 1.2 Å for some atom or 0.56 Å as a root mean square. Their paths' values are printed only for comparison, since a real crystal may well not switch by so long a route.", "A far one, in space group Cmmm, lies 95.9 meV per atom above the crystal. Its unrelaxed path's barrier is 101 meV per atom, and it carries 11.6 μC/cm²."]}, "run_times": {"this_property": ["r²SCAN relaxation, 3 runs (24 atoms): from 9 s (36 k-points, 7 steps) to 18 s (40 k-points, 12 steps) on 16 vCPUs (AMD EPYC), summing to 36 s.", "r²SCAN single point (24 atoms, 144 k-points): 11 s on 16 vCPUs (AMD EPYC).", "r²SCAN single point (24 atoms, 120 k-points): 15 s on 4 vCPUs (AMD EPYC).", "r²SCAN single point with band energies, 3 runs (24 atoms): from 9 s (48 k-points, bands at 21 k-points) to 14 s (48 k-points, bands at 67 k-points) on 16 vCPUs (AMD EPYC), summing to 35 s.", "r²SCAN single point with band energies, 2 runs (24 atoms): 14 s (36 k-points, bands at 12 k-points) and 15 s (48 k-points, bands at 7 k-points) on 4 vCPUs (AMD EPYC).", "r²SCAN single point with Berry-phase polarisation, 15 runs (24 atoms, 147 k-points): 43 s to 2.3 min each on 16 vCPUs, summing to 20 min.", "The learned potential PET-OMat, screening of polarisation-switching paths (24 atoms, 3 paths): 30 s on 4 vCPUs (AMD EPYC).", "Together these used 5.7 vCPU-hours."]}}